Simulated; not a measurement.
{"formula": "In3GaAs4", "space_group": "P-43m", "property": "point defect", "of": {"defect": "C on As's site"}, "method": {"name": "HSE06 supercell at one k-point, with the atoms held where r²SCAN+rVV10 left them after a search in PBEsol, and corrected for its size", "program": "VASP 6.6.1, with our DFT code for the band gap and the permittivities, and pydefect 0.10.1 for the correction", "known_error": "Only two deep acceptors' levels were checked, which were 0.06 and 0.13 eV deeper than measured."}, "notes": ["Only the nearest neighbours are listed, so longer bonds may be left out.", "A shallow level's depth isn't the hybrid's own, since the model takes its mass and permittivity from the study in r²SCAN."], "caution": "Some of these results are doubtful; see the notes after them.", "structure": {"cell": {"a": 5.973}, "sites": [["In", "3c", 0, 0.5, 0.5], ["Ga", "1a", 0, 0, 0], ["As", "4e", 0.2395, 0.2395, 0.2395]], "relaxed_in": "r²SCAN+rVV10", "starting_structure": "an ordered model of a disordered alloy, made by putting other elements into a structure from the Materials Project or the Crystallography Open Database and relaxing it with the learned potential PET-OMat"}, "values": {"host_band_gap_eV": 0.58, "stable_charges": [0, -1], "transition_levels": [{"charges": "0/-1", "above_valence_band_eV": 0.03, "below_conduction_band_eV": 0.55, "kind": "shallow acceptor"}]}, "ground_state": {"method": "r²SCAN+rVV10", "program": "our DFT code", "energy_above_hull_meV_per_atom": 15, "magnetic_order": "none"}, "notes_on_the_results": {"notes": ["Charges from +1 to −1 were calculated, in a supercell of 48 atoms whose images lie 10.3 Å apart. There, at one mean-value k-point, away from Γ, VASP relaxed eight defect structures with PBEsol, and then, with r²SCAN+rVV10, the best at each charge that the defect held. A relaxation stops, often at its first step in the second functional, once it is predicted to gain under 4 meV more in the first or 8 meV in the second, and that gain is counted. One that runs out of steps may have up to 50 meV left. The size correction (after Kumagai and Oba) uses a static permittivity of 14.5, from our DFT code's perturbation theory with r²SCAN. That functional gives this crystal a direct gap of only 0.28 eV, so the permittivity is a rough one, from a coarse k-mesh that avoids the points of high symmetry.", "VASP then ran HSE06 on two of the defect's structures and on the perfect cell, with the atoms held. Those are the states that were stable in r²SCAN or might become so, and the hybrid hasn't tested any other charge. The valence-band top is the perfect cell's highest level, moved by r²SCAN's step from its k-point to the true top, and the gap of 0.6 eV is HSE06's by our DFT code.", "As the Fermi level rises through the gap, the defect's charge goes from 0 to −1. (0/−1) is shallow: no deeper state of its hole was found, and a hydrogen-like model with a calculated band mass of 0.42 free-electron masses binds it by roughly 0.027 eV. No positive state was found to be stable in the gap.", "Counting from the valence-band top, the study from r²SCAN+rVV10's energies, in the same gap, has (0/−1) shallow, about 0.027 eV from the valence-band top by a hydrogen-like model.", "At a charge of −1, it has 1 Ga at 2.04 Å and 3 In at 2.24 Å, where As had 1 Ga at 2.48 Å and 3 In at 2.62 Å.", "In HSE06 some of the charge is in a band at a charge of 0, so that state is left out.", "These further numbers aren't settled. A state at a charge of 0 isn't counted, since some of the charge is in a band. If it is counted, then by HSE06's own states, at 0 and −1, (0/−1) lies 0.26 eV inside the valence band. The energy of so spread a hole depends on the cell. At its one k-point, the perfect crystal's highest filled level lies 0.57 eV below the valence-band top, and the hole gains up to 0.10 eV by exchange with itself.", "The remaining notes are on the crystal's structure and ground state.", "In r²SCAN+rVV10, a gap as narrow as this crystal's is often half the real one, or less."]}, "run_times": {"this_property": ["Our DFT code, r²SCAN single point, 2 runs (8 atoms): 9 s (54 k-points) and 15 s (256 k-points) on 4 vCPUs (Intel Xeon).", "Our DFT code, r²SCAN single point with band energies, 4 runs (8 atoms): from 9 s (5×5×5 k-mesh, bands at 4 k-points) to 16 s (108 k-points, bands at 51 k-points) on 4 vCPUs, summing to 47 s.", "Our DFT code, HSE06 single point with band energies, 2 runs (8 atoms, 5×5×5 k-mesh): 37 s (bands at 1 k-point) and 44 s (bands at 3 k-points) on 16 vCPUs (AMD EPYC).", "Our DFT code, r²SCAN DFPT permittivity and Born charges with their ground state (8 atoms, 54 k-points): 3.3 min on 4 vCPUs (Intel Xeon).", "Our DFT code, r²SCAN DFPT Γ-point phonons with their ground state (8 atoms, 54 k-points): 17 min on 4 vCPUs (Intel Xeon).", "pydefect, finite-size charge corrections, 8 runs: 2 s each on 4 vCPUs (Intel Xeon), summing to 16 s.", "Its runs, timed or not, include those on the perfect crystal, and the semilocal search for the defect's structures."]}}